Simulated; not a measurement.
{"formula": "KF", "space_group": "Fm-3m", "property": "the optical frequencies, with the atoms that move in each", "method": {"name": "lattice dynamics at Γ, starting from the crystal as relaxed in revTPSS", "program": "VASP 6.6.1", "run_in": "revTPSS", "as_run": ["VASP calculated the vibrations at Γ from displacements in revTPSS, for the relaxed crystal."], "in_general": "The harmonic frequencies at the zone centre of the primitive cell are calculated in the ground state's own method and magnetic order, for a metal or an insulator. They leave out the longitudinal shift, anharmonicity and the rest of the zone, so they can't show that a crystal is stable. Against 15 or more crystals' measurements, r²SCAN's and HSE06's highest frequency was typically 2 or 3% off, more if soft. Our DFT code gives the force constants, or VASP the forces on displaced atoms, from which our own scripts take them. The scripts impose the crystal's symmetry and the acoustic sum rule, and find the modes."}, "notes": ["VASP calculated the vibrations at Γ from displacements in revTPSS, for the relaxed crystal."], "structure": {"cell": {"a": 5.39}, "sites": [["K", "4a", 0, 0, 0], ["F", "4b", 0.5, 0.5, 0.5]], "relaxed_in": "revTPSS", "starting_structure": "a measured one from the Crystallography Open Database"}, "values": {"lowest_optical_vibration_at_Γ_in_cm⁻¹": 166, "highest_vibration_at_Γ_without_the_longitudinal_shift_in_cm⁻¹": 166}, "notes_on_the_results": {"notes": ["Optical vibrations at Γ in cm⁻¹: 166 (×3). Its kinetic energy is 67% F and 33% K. In a polar crystal these are the transverse frequencies.", "Each element's frequency in cm⁻¹, if one of its atoms moved in every primitive cell, all in step, with the other atoms held, as a root mean square over sites and directions: K 95 and F 136. That leaves out the forces between an atom and its own copies, the nearest 3.8 Å away, so an atom that moved alone could be far faster. The root mean square of all the frequencies at Γ, with the three acoustic ones as zero, is 117 cm⁻¹."]}, "run_times": {"this_calculation": ["VASP, revTPSS forces in one displaced cell for Γ phonons, 2 runs (2 atoms, 6×6×6 k-mesh): 28 s each on 16 vCPUs (AMD EPYC)."]}}